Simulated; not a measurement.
{"formula": "Ca2HfRuO6", "space_group": "P2_1/c", "property": "magnetic moments under pressure", "method": {"name": "r²SCAN, from cells of slightly less and more volume with the shape and atoms relaxed, at 0 K", "program": "dft", "known_error": "In our tests of r²SCAN on three strongly magnetic metals, the net moment's fall with pressure was within 12% of the measured one in two of them, but three times too small in YFe₂, and in 29 crystals whose d ln m/d ln V was 1 or more, another meta-GGA found no magnetic order in half, and typically differed by a factor of two in the rest."}, "notes": ["The values leave out spin–orbit coupling.", "The remaining notes are on the crystal's structure and ground state.", "Without a U, r²SCAN can turn an insulating oxide or halide with moments into a metal.", "The magnetic orders were compared without spin–orbit coupling, which is strong on Ru, and can change which is lowest.", "r²SCAN can give a metal moments that are too large, or that the real one lacks, and can choose the wrong order."], "caution": "The crystal's structure or ground state is in some doubt; see the notes after the results.", "values": {"log_moment_slope_with_log_volume": 0.06, "hydrostatic_bulk_modulus_GPa": 180}, "structure": {"cell": {"a": 5.472, "b": 5.635, "c": 9.457, "beta": 124.37}, "sites": [["Ca", "4e", 0.2677, 0.0548, 0.7526], ["Hf", "2a", 0, 0, 0], ["Ru", "2d", 0.5, 0, 0.5], ["O", "4e", 0.1596, 0.028, 0.2561], ["O", "4e", 0.2546, 0.6994, 0.0482], ["O", "4e", 0.3518, 0.2058, 0.0501]], "relaxed_in": "r²SCAN", "starting_structure": "a calculated one from the Alexandria database"}, "ground_state": {"method": "r²SCAN", "program": "dft", "energy_above_hull_meV_per_atom": 25, "magnetic_order": "ferromagnetic"}, "notes_on_the_results": {"notes": ["With 2% less and more volume (steps of 0.02 in ln V), and the shape and atoms relaxed, in the same magnetic order, the pressure changes by +3.74 and −3.44 GPa, which is a bulk modulus of 180 GPa. Each 1% of volume changes a by 0.36%, b by 0.29% and c by 0.37%, and the angles too.", "The integral of the spin density's size, which is 0.21 μB per atom, changes by −0.12% when squeezed and by +0.13% when stretched, so d ln m/d ln V is 0.06. The net moment doesn't change.", "The remaining notes are on the crystal's structure and ground state.", "The gap depends on the magnetic order: on the k-points of the final runs in r²SCAN, an order with opposed spins at +8.0 meV per Ru has a gap of about 0.3 eV, where the given order has none."]}, "run_times": {"this_property": ["r²SCAN relaxation in a fixed cell, 9 runs (20 atoms, 378 k-points, spin-polarised): from 60 s (2 steps) to 2.8 min (6 steps) on 16 vCPUs (AMD EPYC), summing to 16 min."]}}